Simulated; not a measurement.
{"material": "amorphous SiO₂/largely crystalline HfO₂ with an oxide layer of 50% Ba and 50% Tl, at 10.9×10¹⁴ cations/cm²", "family": "thinner and thicker dipole layers between amorphous silica and largely crystalline hafnia", "design": {"dopant": "Tl", "codopant": "Ba", "share": 50, "cations": 12}, "added_cations_1e14_per_cm2": {"Ba": 5.44, "Tl": 5.44}, "method": "Learned potentials made this structure. NEP89 quenched the two films, and PET-MAD relaxed them, and then, with every mass set to 25 u, melted the middle of the stack at 5000 K, held it at 3200 K for 4.5 ps, cooled it to 1400 K in 9 ps and then to 100 K, and relaxed it. r²SCAN at 500 eV (PAW, Γ point, dipole correction) then relaxed it for up to 12 steps, towards 0.12 eV/Å. Atoms tagged 0 stayed where the potentials put them, and those tagged 2 moved as one body. The undoped stacks' and crystalline oxides' values were calculated beforehand in the DFT code, with the same PAW files. A threshold shift is the vacuum step of a blank, which is the same stack with a layer of HfO₂, less this stack's. The blank's layer has as many cations as this one. What HSE06 adds to the blank is taken from a blank with eight. No cell was tested for whether bonds still join the silica to the hafnia.", "check_against_measurements": "At this dose the method failed its check. With La, Al and Y, mean shifts from the blank were 0.37 V off, where predicting no shift gives 0.29, though the three came out in the measured order. From the stack with no layer, which wasn't the check's zero, they were 0.20 V off. The measured values were interpolated or scaled from other doses, and the other elements and quantities are unchecked at this one. No measured shift was compared for Ba. No measured shift was compared for Tl.", "limits": "There is no silicon channel, gate metal or fixed charge, and the layer was put at the interface by hand. The potentials have no explicit long-range electrostatics. PET-MAD's energies favour large dipoles more than r²SCAN's do, so it probably exaggerates differences between layers. The slab's free faces can set its gap. The melt's height is fixed by an assumed volume for each oxide, which the added thickness mostly repeats.", "note": "This is one small glass. Its step scatters from glass to glass by 0.6 to 1.2 V, depending on the layer, so only the mean of many is a prediction. A state's shares are as the DFT code divides it among the atoms, and another division would give other shares.", "zero_of_the_shifts": "The blank only adds HfO₂ to HfO₂, which should shift nothing, yet its vacuum step lies 0.41 ± 0.05 V from that of the stack with no layer, for an unknown cause. So the zero of these shifts is unsure by about that much, and those from the blank were mostly more negative than the measured ones.", "threshold_shift_of_all_cells_V": {"mean": -1.543, "standard_error": 0.081, "cells": 124, "mean_from_the_stack_with_no_layer": -1.138}, "r2SCAN": {"vacuum_step_hafnia_less_silica_eV": 0.741, "slab_gap_eV": 2.702, "highest_filled_state_shares": {"Si": 0.0, "O": 0.72, "Hf": 0.03, "Ba": 0.02, "Tl": 0.24}, "lowest_empty_state_shares": {"Si": 0.01, "O": 0.26, "Hf": 0.01, "Ba": 0.04, "Tl": 0.69}, "threshold_shift_V": -2.734, "largest_force_left_eV_per_angstrom": 0.6, "dopants": {"Ba": {"effective_coordination_number": 4.9, "oxygen_bond_angstrom": 2.655, "share_of_its_oxygens_on_Si": 0.55, "share_of_its_oxygens_on_Hf": 0.45}, "Tl": {"effective_coordination_number": 2.43, "oxygen_bond_angstrom": 2.446, "share_of_its_oxygens_on_Si": 0.5, "share_of_its_oxygens_on_Hf": 0.57}}, "Si_O_Si_bridges": 43, "oxygens_on_one_Si": 10, "O_O_bonds": 0}, "structure_from_the_learned_potentials": {"cell_angstrom": [10.5, 10.5, 31.0], "elements": "Si Si Si O O Si O Si O O O O O Si O Si O Si O O O Si O O Si O O O O O Si Si Si O Si Si O Si O O O O Si O Si O O O O O Si Si O O O Si Si O O O Si O O Si O O O O O O O O O O Hf O Hf Hf Hf O O Hf O O O O O O Hf Hf O Hf Hf O O Hf Hf O O Hf Hf Hf O O O Hf O Hf O Hf Hf O O O O O Hf O O Hf O O O O O O O O O O Hf O O O O O Hf O O Hf O O O Hf O O O Ba Ba Ba Tl Tl O O Ba O Tl O O Ba Tl Tl Tl O Ba", "tags": "011111111000010101011101111100100011001111100111110000000001000010010111211122221121122112212122121221212111221211121122111121211211222121222221111111111111111111111", "positions_angstrom": [[6.223, 4.49, 6.581], [5.25, 4.459, 9.277], [8.92, 2.306, 10.794], [4.144, 1.974, 12.637], [1.09, 5.457, 12.696], [2.552, 5.511, 9.191], [1.11, 4.874, 9.189], [2.599, 5.735, 12.315], [2.933, 5.746, 10.736], [4.187, 0.811, 5.93], [7.568, 8.087, 6.032], [6.368, 3.982, 8.109], [7.666, 4.291, 5.833], [7.644, 3.953, 13.0], [9.73, 7.758, 7.513], [4.176, 0.454, 12.045], [4.166, 2.169, 8.125], [6.722, 9.396, 11.88], [9.373, 4.705, 7.768], [9.785, 3.559, 10.199], [2.925, 10.043, 12.529], [2.145, 8.578, 12.548], [4.89, 8.663, 6.386], [0.86, 8.703, 13.451], [4.601, 9.305, 16.458], [7.801, 5.552, 12.834], [6.175, 8.051, 11.12], [9.798, 1.353, 11.708], [3.679, 10.112, 8.224], [10.27, 10.38, 7.241], [7.548, 0.25, 9.272], [9.988, 9.17, 8.255], [6.169, 7.696, 6.841], [6.127, 0.39, 8.406], [5.461, 7.534, 9.746], [4.739, 3.476, 12.273], [9.416, 6.224, 5.484], [9.2, 7.764, 5.979], [7.746, 3.08, 11.607], [3.788, 4.694, 8.546], [3.122, 7.24, 12.888], [3.693, 4.615, 12.837], [2.297, 8.252, 9.477], [8.571, 9.499, 8.932], [10.389, 3.931, 8.78], [3.972, 8.224, 9.807], [8.33, 1.65, 9.382], [5.593, 5.931, 9.877], [2.308, 6.957, 8.5], [7.115, 10.495, 10.803], [9.216, 4.729, 6.137], [3.746, 9.859, 6.604], [6.428, 7.874, 8.465], [5.076, 3.48, 5.976], [2.205, 9.547, 6.064], [0.645, 10.102, 5.908], [0.906, 2.618, 6.238], [0.977, 9.071, 8.875], [0.717, 1.18, 5.436], [5.051, 3.557, 10.655], [3.995, 2.358, 6.504], [5.842, 6.102, 6.543], [2.51, 2.918, 6.112], [4.596, 0.791, 8.887], [4.287, 0.685, 10.451], [0.59, 2.769, 7.858], [10.373, 3.712, 5.562], [1.701, 8.219, 11.006], [10.183, 8.895, 5.213], [7.811, 8.895, 12.909], [5.437, 10.099, 12.635], [5.991, 3.733, 13.275], [9.795, 4.6, 23.965], [6.36, 8.76, 20.115], [8.039, 4.687, 20.654], [0.994, 5.996, 22.112], [1.046, 0.464, 24.258], [6.294, 8.373, 25.355], [2.79, 3.126, 25.357], [6.294, 9.847, 23.966], [4.574, 3.243, 21.862], [9.804, 2.114, 21.698], [6.294, 1.874, 23.772], [1.077, 0.718, 22.058], [8.106, 8.492, 21.846], [4.542, 1.83, 25.73], [1.044, 1.835, 25.73], [4.549, 0.69, 22.078], [6.255, 2.117, 21.662], [9.794, 3.128, 25.358], [2.796, 9.85, 23.972], [9.838, 7.393, 21.618], [6.291, 3.125, 25.357], [9.713, 5.971, 20.156], [1.044, 7.083, 25.731], [9.797, 8.377, 25.359], [4.51, 9.881, 20.263], [2.795, 1.877, 23.772], [8.044, 5.99, 22.184], [4.544, 0.463, 24.257], [4.542, 5.711, 24.251], [8.085, 9.996, 20.34], [6.297, 7.123, 23.768], [4.508, 8.507, 21.778], [8.04, 1.83, 25.728], [1.095, 10.025, 20.233], [4.475, 0.297, 15.803], [2.852, 2.094, 21.609], [8.045, 7.08, 25.724], [1.044, 5.716, 24.254], [6.313, 7.412, 21.688], [1.04, 4.277, 25.784], [8.033, 3.252, 22.052], [1.046, 3.225, 21.734], [6.199, 0.776, 20.112], [4.543, 4.271, 25.778], [0.997, 4.683, 20.285], [1.044, 8.544, 21.779], [9.8, 1.879, 23.774], [2.795, 8.375, 25.357], [9.811, 8.763, 19.957], [3.195, 8.543, 16.131], [2.871, 0.724, 20.097], [8.028, 0.727, 22.06], [8.042, 4.272, 25.78], [6.388, 3.538, 20.077], [9.797, 9.849, 23.971], [2.681, 5.985, 20.222], [9.605, 3.457, 20.055], [6.293, 4.597, 23.965], [2.738, 7.384, 21.648], [0.918, 10.413, 18.122], [4.546, 7.078, 25.724], [2.793, 7.126, 23.77], [9.805, 7.129, 23.771], [2.911, 3.468, 20.037], [8.043, 5.712, 24.253], [9.828, 0.82, 20.169], [2.791, 4.599, 23.969], [8.044, 0.461, 24.257], [4.546, 9.52, 25.782], [8.043, 9.521, 25.783], [1.046, 9.525, 25.787], [4.582, 4.752, 20.299], [8.084, 10.256, 18.281], [2.75, 8.677, 19.926], [4.582, 5.991, 22.04], [1.933, 0.068, 15.648], [2.445, 6.836, 17.862], [9.644, 7.039, 12.005], [9.462, 0.194, 13.709], [6.33, 1.488, 17.911], [4.809, 9.454, 18.094], [8.571, 3.338, 14.15], [6.654, 7.43, 18.023], [4.451, 5.189, 18.314], [9.775, 8.859, 17.497], [1.058, 4.477, 18.285], [6.457, 6.056, 20.166], [5.743, 6.9, 13.772], [0.413, 3.244, 13.741], [3.088, 3.279, 17.642], [6.467, 1.039, 14.763], [5.807, 8.397, 15.82], [10.012, 2.122, 17.977]]}, "structure_after_r2SCAN": {"cell_angstrom": [10.5, 10.5, 31.0], "elements": "Si Si Si O O Si O Si O O O O O Si O Si O Si O O O Si O O Si O O O O O Si Si Si O Si Si O Si O O O O Si O Si O O O O O Si Si O O O Si Si O O O Si O O Si O O O O O O O O O O Hf O Hf Hf Hf O O Hf O O O O O O Hf Hf O Hf Hf O O Hf Hf O O Hf Hf Hf O O O Hf O Hf O Hf Hf O O O O O Hf O O Hf O O O O O O O O O O Hf O O O O O Hf O O Hf O O O Hf O O O Ba Ba Ba Tl Tl O O Ba O Tl O O Ba Tl Tl Tl O Ba", "tags": "011111111000010101011101111100100011001111100111110000000001000010010111211122221121122112212122121221212111221211121122111121211211222121222221111111111111111111111", "positions_angstrom": [[6.223, 4.49, 6.581], [5.27, 4.477, 9.288], [9.021, 2.16, 10.734], [4.226, 2.032, 12.637], [1.302, 5.552, 12.975], [2.544, 5.512, 9.232], [1.099, 4.89, 9.172], [2.752, 5.782, 12.392], [2.873, 5.735, 10.787], [4.187, 0.811, 5.93], [7.568, 8.087, 6.032], [6.368, 3.982, 8.109], [7.666, 4.291, 5.833], [7.835, 3.785, 12.955], [9.73, 7.758, 7.513], [4.259, 0.514, 12.055], [4.166, 2.169, 8.125], [6.748, 9.392, 11.93], [9.373, 4.705, 7.768], [9.833, 3.468, 10.187], [3.001, 10.096, 12.487], [2.3, 8.621, 12.553], [4.89, 8.663, 6.386], [1.154, 8.582, 13.634], [5.536, 7.183, 16.663], [8.181, 5.342, 12.721], [6.18, 8.072, 11.132], [9.885, 1.111, 11.545], [3.679, 10.112, 8.224], [10.27, 10.38, 7.241], [7.541, 0.231, 9.276], [9.988, 9.17, 8.255], [6.169, 7.696, 6.841], [6.127, 0.39, 8.406], [5.471, 7.56, 9.768], [4.874, 3.494, 12.272], [9.416, 6.224, 5.484], [9.2, 7.764, 5.979], [7.843, 2.833, 11.624], [3.79, 4.7, 8.593], [3.335, 7.306, 12.861], [3.881, 4.676, 12.835], [2.299, 8.267, 9.506], [8.571, 9.499, 8.932], [10.389, 3.931, 8.78], [3.976, 8.245, 9.817], [8.348, 1.616, 9.313], [5.597, 5.952, 9.89], [2.317, 6.963, 8.544], [7.146, 10.46, 10.809], [9.216, 4.729, 6.137], [3.746, 9.859, 6.604], [6.428, 7.874, 8.465], [5.076, 3.48, 5.976], [2.205, 9.547, 6.064], [0.645, 10.102, 5.908], [0.906, 2.618, 6.238], [0.977, 9.071, 8.875], [0.717, 1.18, 5.436], [5.142, 3.564, 10.647], [3.995, 2.358, 6.504], [5.842, 6.102, 6.543], [2.51, 2.918, 6.112], [4.596, 0.791, 8.887], [4.33, 0.719, 10.452], [0.59, 2.769, 7.858], [10.373, 3.712, 5.562], [1.728, 8.263, 11.05], [10.183, 8.895, 5.213], [7.812, 8.85, 12.963], [5.509, 10.176, 12.671], [6.164, 3.774, 13.214], [10.736, 2.169, 24.07], [7.268, 6.294, 20.109], [8.982, 2.253, 20.746], [1.931, 3.561, 22.211], [1.986, -1.966, 24.364], [7.235, 5.942, 25.46], [3.731, 0.696, 25.463], [7.235, 7.416, 24.071], [5.502, 0.823, 21.967], [10.745, -0.326, 21.816], [7.235, -0.556, 23.878], [2.009, -1.709, 22.186], [9.011, 6.062, 21.948], [5.483, -0.601, 25.836], [1.985, -0.596, 25.836], [5.487, -1.724, 22.172], [7.202, -0.295, 21.778], [10.735, 0.698, 25.463], [3.736, 7.419, 24.077], [10.763, 4.942, 21.732], [7.232, 0.695, 25.462], [10.67, 3.524, 20.262], [1.985, 4.652, 25.836], [10.738, 5.947, 25.465], [5.451, 7.509, 20.414], [3.736, -0.554, 23.877], [8.988, 3.558, 22.269], [5.485, -1.968, 24.362], [5.483, 3.281, 24.356], [8.986, 7.545, 20.477], [7.238, 4.693, 23.874], [5.471, 6.088, 21.898], [8.981, -0.6, 25.834], [2.032, 7.569, 20.371], [5.176, -2.021, 15.73], [3.771, -0.332, 21.733], [8.986, 4.65, 25.829], [1.984, 3.286, 24.36], [7.245, 4.98, 21.758], [1.981, 1.846, 25.889], [8.976, 0.828, 22.146], [1.983, 0.802, 21.855], [7.181, -1.656, 20.241], [5.484, 1.841, 25.884], [1.934, 2.258, 20.42], [1.98, 6.1, 21.872], [10.741, -0.551, 23.879], [3.736, 5.945, 25.463], [10.72, 6.294, 20.068], [4.315, 6.143, 16.343], [3.758, -1.706, 20.237], [8.971, -1.707, 22.168], [8.983, 1.842, 25.885], [7.311, 1.109, 20.186], [10.738, 7.419, 24.076], [3.618, 3.561, 20.333], [10.558, 1.005, 20.148], [7.234, 2.166, 24.071], [3.701, 4.959, 21.762], [1.804, 7.833, 18.251], [5.486, 4.648, 25.829], [3.734, 4.696, 23.876], [10.746, 4.698, 23.877], [3.837, 1.038, 20.13], [8.984, 3.281, 24.358], [10.783, -1.651, 20.311], [3.732, 2.169, 24.074], [8.985, -1.969, 24.363], [5.487, 7.089, 25.888], [8.984, 7.091, 25.888], [1.987, 7.095, 25.893], [5.517, 2.316, 20.428], [9.107, 7.936, 18.418], [3.728, 6.244, 20.037], [5.523, 3.561, 22.128], [2.67, -2.458, 15.866], [3.237, 4.497, 18.021], [9.806, 7.182, 12.229], [9.455, 0.591, 13.779], [7.388, -1.07, 17.976], [5.639, 7.515, 18.257], [8.662, 3.136, 14.166], [7.204, 4.737, 17.948], [5.364, 2.817, 18.418], [10.548, 6.326, 17.683], [2.032, 2.137, 18.39], [7.394, 3.612, 20.242], [6.1, 6.593, 13.716], [0.511, 3.696, 14.498], [3.956, 0.936, 17.766], [6.124, 0.261, 15.396], [6.912, 6.529, 16.114], [10.872, -0.443, 18.134]]}, "run_times": ["melt and quench of 2 cells with the learned potential PET-MAD, 64 runs (165 atoms): 3,746 to 5,618 s each on 4 vCPUs (AMD EPYC).", "r²SCAN relaxation, 124 runs (165 atoms): 135 to 843 s each on 16 vCPUs (AMD EPYC, Intel Xeon).", "HSE06 single point, 4 runs (165 atoms): 507 to 550 s each on 16 vCPUs (AMD EPYC)."]}